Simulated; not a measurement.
{"formula": "CaMg5S6", "space_group": "C2/m", "property": "large polarons", "method": {"name": "r²SCAN, by Fröhlich's model and Feynman's solution of it, from the band masses, the Born charges and the vibrations at Γ", "program": "dft", "known_error": "In our tests on six simple semiconductors and halides, the electrons' coupling lay within 20% of the value that follows from measurements in five (listed by Devreese, arXiv:cond-mat/0004497) and was half of it in CuCl (whose measured phonon we took from memory), and holes, edges of d or f bands and compounds of Pb, Bi or Po weren't tested."}, "notes": ["Masses are in electron masses, at the polar phonons' energy from each band edge, and α is the Fröhlich coupling. The model leaves out short-range forces, which can trap a carrier whatever its α.", "Here k is in the reciprocal vectors of the cell that is given.", "The remaining notes are on the crystal's structure and ground state.", "The gap in r²SCAN is typically 20 to 30% too narrow, by our tests."], "structure": {"cell": {"a": 6.482, "b": 11.235, "c": 6.477, "beta": 109.46}, "sites": [["Ca", "2a", 0, 0, 0], ["Mg", "2d", 0, 0.5, 0.5], ["Mg", "4g", 0, 0.3324, 0], ["Mg", "4h", 0, 0.1666, 0.5], ["S", "4i", 0.2592, 0, 0.7395], ["S", "8j", 0.2408, 0.3267, 0.7446]], "relaxed_in": "r²SCAN", "starting_structure": "a calculated one from the Alexandria database"}, "values": {"electron_frohlich_coupling": 1.59, "electron_polaron_binding_meV": 76, "electron_polaron_mass_m_e": 0.6, "hole_frohlich_coupling": 2.46, "hole_polaron_binding_meV": 120, "hole_polaron_mass_m_e": 1.7, "mean_longitudinal_polar_phonon_meV": 47}, "ground_state": {"method": "r²SCAN", "program": "dft", "energy_above_hull_meV_per_atom": 22, "magnetic_order": "none"}, "notes_on_the_results": {"notes": ["ε∞ is 4.89 and ε₀ is 15.3, and 1/ε∞ − 1/ε₀, as a mean over directions, is 0.139. The longitudinal polar modes that screen most lie between 36 and 50 meV.", "Electrons, at the zone-boundary point k = (0.5, 0.5, −0.5): the conductivity mass is 0.44, and α uses ⟨√m⟩² = 0.45. Summed over the polar modes, α is 1.59, and with a mean phonon of 47 meV the length √(ħ/2mω) is 13.4 Å. The polaron is bound by 76.4 meV, and its mass is 0.60. Another valley at the zone-boundary point k = (0, 1, 0), 0.08 eV further from the gap, is left out.", "Holes, at Γ: the conductivity mass is 1.0, and α uses ⟨√m⟩² = 1.1, over 3 bands. Summed over the polar modes, α is 2.46, and with a mean phonon of 47 meV the length √(ħ/2mω) is 8.6 Å. The polaron is bound by 120 meV, and its mass is 1.7. The bands' mixing, which is left out, would make the polaron heavier. By direction and band, the masses run from about 0.25 to 2.1 or more, so one mass stands for them only roughly."]}, "run_times": {"this_property": ["r²SCAN DFPT Γ-point phonons, permittivity and Born charges with their ground state (12 atoms, 36 k-points, further k-points of its own for the field's response): 29 s on 16 vCPUs (AMD EPYC).", "r²SCAN single point with band energies, 2 runs (12 atoms, 36 k-points): 9 s (bands at 105 k-points) and 12 s (bands at 189 k-points) on 16 vCPUs (AMD EPYC).", "r²SCAN single point with band energies, 2 runs (12 atoms, 36 k-points, bands at 15 k-points): 7 to 8 s each on 4 vCPUs (AMD EPYC).", "Together these used 14 vCPU-minutes."]}}